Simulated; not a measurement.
{"formula": "RbNi4As3", "space_group": "P4/mmm", "property": "optical response and colour of a metal", "method": {"name": "r²SCAN", "program": "dft", "known_error": "In our tests on 21 metals, its reflectance near 633 nm missed the measured one by 4 percentage points in the median, but by 19 to 28 in copper, TiN and AuAl₂, and in an earlier test by 38 in VN."}, "notes": ["The spectrum is that of independent particles, without local fields or spin–orbit coupling. The free electrons' damping isn't calculated, but taken as 0.1 eV. The transitions between bands are smeared by 0.1 eV, and their lifetimes, which would smooth peaks and dips, are left out.", "A reflectance is a flat surface's at normal incidence, and the colour is that of its mirror reflection in daylight. They and ε are means over polarisations. The film is free-standing and has that mean ε, and the sunlight is AM1.5G. The sphere is far smaller than the wavelength, and a value for a range is a mean over photon energy.", "The lowest plasmon is taken as the first energy at which ε₁ rises through zero with an ε₂ under 2, or under 5 if that zero is sharp. The strongest peak of energy loss can lie far higher. Over 8 eV ε₁ often grazes zero, so the plasmon can be many eV wide, and another zero could have counted. Its energy hasn't been tested against measurement."], "values": {"unscreened_plasma_energy_of_free_electrons_eV": 4.01, "least_unscreened_plasma_energy_over_polarisations_eV": 0.68, "polarisation_of_plasmon_and_onset": "across c", "lowest_plasmon_eV": 14.14, "interband_onset_eV": null, "reflectance_percent": {"450 nm": 37, "550 nm": 55, "633 nm": 61, "650 nm": 61}, "permittivity_at_633_nm": {"ε1": -8.5, "ε2": 16}, "interband_ε2": {"0.5 eV": 17, "0.75 eV": 11, "1 eV": 14, "1.25 eV": 22, "1.5 eV": 23, "2 eV": 14, "3 eV": 6.9, "5 eV": 6.3}, "plasmonic_quality_−ε1/ε2_at_633_nm": 0.54, "colour_CIELAB": {"L*": 79, "a*": 1, "b*": 18, "C*": 18}, "sunlight_absorbed_by_an_opaque_piece_percent": 45, "daylight_through_a_10_nm_film_percent": 40, "width_of_hyperbolic_range_eV": 0.62, "absorption_of_a_small_sphere_in_water_um2_per_um3": {"400 to 700 nm": 27, "700 to 1350 nm": 6.5}, "mean_interband_ε2_from_800_to_2500_nm": 17}, "structure": {"cell": {"a": 3.771, "c": 10.156}, "sites": [["Rb", "1a", 0, 0, 0], ["Ni", "4i", 0, 0.5, 0.3611], ["As", "1b", 0, 0, 0.5], ["As", "2h", 0.5, 0.5, 0.2269]], "relaxed_in": "r²SCAN", "starting_structure": "a calculated one from the Alexandria database"}, "ground_state": {"method": "r²SCAN", "program": "dft", "energy_above_hull_meV_per_atom": 32, "magnetic_order": "none"}, "notes_on_the_results": {"notes": ["The free electrons' plasma energy is 4.01 eV (4.9 across c and 0.7 along c). The plasmon is given for light polarised across c, where the crystal conducts best. That polarisation's ε₁ first rises through zero at 3.96 eV, but with an ε₂ of 4.3 that is too damped to count as a plasmon. With such a loss a zero counts only if its width is under a fifth of its energy, and this one's width is 3.03 eV. The lowest zero that is sharp, or has little loss, is the plasmon at 14.14 eV.", "Up to 8 eV, the mean ε₂ of the transitions between bands has local peaks of 24 at 1.6 eV and 6.8 at 4.9 eV. For light polarised across c, the ε₂ of the transitions between bands is already over 1 at 0.3 eV, the lowest energy that is looked at, so no onset is given. A clear window, in which it stays under 1 just above the plasmon, is looked for only where the plasmon lies under 5 eV.", "At 633 nm, by axis, ε is −5.5 + 13i across c and −14 + 20i along c. Depending on the polarisation, it reflects 57% across c and 70% along c, a contrast of 13 points.", "Between 0.5 and 5 eV, a small sphere of it in water absorbs with its most prominent peak at 3.72 eV, where its cross-section for each volume is 57 μm² per μm³ and ε is −1.5 + 4.5i for the polarisation that absorbs most. The sphere's plasmon needs ε₁ near −3.5 and a small ε₂.", "From 0.3 eV, the lowest energy that is looked at, to 0.92 eV the crystal is hyperbolic: ε₁ is negative for one polarisation and positive for another, and in both larger in size than ε₂. The loss matters least at 0.66 eV, where ε is −45 + 20i across c and 24 + 11i along c. Its upper end is set by the negative ε₁, and just beyond it ε is −14 + 14i across c."]}, "run_times": {"this_property": ["r²SCAN single point with independent-particle optics (8 atoms, 384 k-points, 192-point k-mesh for the optics, 130 bands, k·p interpolation between the k-points): 98 s on 4 vCPUs (Intel Xeon)."]}}